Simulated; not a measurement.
{"formula": "Cs2Cu3CoF10", "space_group": "P-1", "property": "relaxed structure and formation energy", "method": {"name": "r²SCAN+U (U = 3 eV on Cu and 2.3 eV on Co)", "program": "dft", "known_error": "On oxides, oxysalts and halides of mono- and divalent Cu in our tests, each left out of the fit of its elements' energies, it missed measured formation enthalpies by 0.02 eV per atom on average. Its competing phases and elements may have used any of our builds. Put on one zero, their energies agreed within 0.13 meV per atom in nine of ten, but about one magnetic run in fifty ended in another state."}, "notes": ["The hull is built from a list of measured and predicted phases of these elements, in the same method. Most of those were relaxed by a learned potential and then loosely by DFT, which in a few left the potential's cell as it was.", "The energies of the metals with a U, and of O₂, F₂ and Cl₂, each have a shift that is fitted to measured formation enthalpies.", "In our tests on fluorides of Cr and Co, the method favoured the metal's higher valence by about 0.2 eV per metal atom, which bears on the energy above the hull.", "A label such as Cu1 counts that element's sites, in the structure's order.", "The formation energy is relative to bcc Cs, Cu's fitted energy, Co's fitted energy and F₂'s fitted energy.", "Our list of phases has no other structure of this formula, so none was compared.", "In our tests on five chlorides and bromides, the gap in r²SCAN with a U was up to 1.5 eV too narrow. We have tested no fluoride, whose gap may be several eV too narrow.", "r²SCAN+U can choose the wrong magnetic order, or give one to a crystal that really has none.", "Where Cu is beyond divalent, the gap and the moments can be false: r²SCAN with a U gave both to LaCuO₃, whose films are paramagnetic metals (Wang et al., arXiv:2504.07369, 2025)."], "caution": "Some of these results are doubtful; see the notes after them.", "values": {"formation_energy_eV_per_atom": -2.286, "energy_above_hull_meV_per_atom": 1, "band_gap_eV": 1.85, "gap_is_direct": false, "least_direct_gap_eV": 2.64, "density_g_per_cm3": 4.74, "volume_Å3_per_atom": 15.46, "magnetic_order": "ferrimagnetic", "kind_of_order_is_decided_in_this_method": true, "net_moment_μB_per_formula_unit": 0.0, "dimensions_of_bonding": 3, "is_polar": false, "nearest_neighbours_Å": {"Cu–F": 1.86, "Co–F": 2.01, "Cs–F": 2.88}, "neighbours": {"Cs": "11 F at 2.88 to 3.47 Å [1 more F at 3.67 Å]", "Cu1": "6 F (2 at 1.89, 2 at 1.93 and 2 at 2.44 Å) [CuF₆ octahedron, uneven bonds, angles 78 to 102°]", "Cu2": "4 F (2 at 1.86 and 2 at 1.90 Å) [CuF₄ square]", "Cu3": "6 F (2 at 1.88, 2 at 2.06 and 2 at 2.16 Å) [CuF₆ octahedron, uneven bonds, angles 83 to 97°]", "Co": "6 F (2 at 2.01, 2 at 2.02 and 2 at 2.08 Å) [CoF₆ octahedron, angles 86 to 94°]", "F1": "3 Cu (1 at 1.86, 1 at 2.16 and 1 at 2.44 Å, the nearest two 141° apart) and 2 Cs at 3.29 and 3.31 Å", "F2": "1 Cu at 1.89 Å, 1 Co at 2.01 Å (Cu–F–Co 136°) and 2 Cs at 2.88 and 3.33 Å", "F3": "1 Cu at 1.90 Å, 1 Co at 2.08 Å (Cu–F–Co 133°) and 3 Cs (1 at 3.09, 1 at 3.37 and 1 at 3.47 Å)", "F4": "2 Cu at 1.93 and 2.06 Å (108° apart) and 2 Cs at 3.01 and 3.12 Å", "F5": "1 Cu at 1.88 Å, 1 Co at 2.02 Å (Cu–F–Co 133°) and 2 Cs at 3.03 and 3.25 Å"}, "shortest_distances_of_other_pairs_Å": {"Cu–Cu": 3.24, "Cu–Co": 3.59, "Cs–Cu": 3.69, "Cs–Co": 3.76, "Cs–Cs": 3.89}, "lowest_mixture_of_other_formulas": [{"formula": "CsCu2F5", "space_group": "P2_1/c", "share_of_atoms": 0.562, "formation_energy_eV_per_atom": -2.2}, {"formula": "Cs7Cu6F19", "space_group": "P2_1/c", "share_of_atoms": 0.25, "formation_energy_eV_per_atom": -2.425, "structure_is_from": "the Materials Project"}, {"formula": "CoF2", "space_group": "P4_2/mnm", "share_of_atoms": 0.188, "formation_energy_eV_per_atom": -2.363, "structure_is_from": "the Materials Project"}], "energy_above_that_mixture_meV_per_atom": 1}, "structure": {"cell": {"a": 6.475, "b": 6.795, "c": 7.171, "alpha": 98.37, "beta": 116.39, "gamma": 110.4}, "sites": [["Cs", "2i", 0.2253, 0.367, 0.6306], ["Cu", "1a", 0, 0, 0], ["Cu", "1c", 0, 0.5, 0], ["Cu", "1d", 0.5, 0, 0], ["Co", "1f", 0.5, 0, 0.5], ["F", "2i", 0.1347, 0.7266, 0.9064], ["F", "2i", 0.1846, 0.0302, 0.3019], ["F", "2i", 0.2814, 0.6612, 0.3013], ["F", "2i", 0.3183, 0.1906, 0.0233], ["F", "2i", 0.3505, 0.9502, 0.6939]], "relaxed_in": "r²SCAN+U (U = 3 eV on Cu and 2.3 eV on Co)", "before_relaxation": {"source": "a calculated one from the Alexandria database", "space_group": "P-1", "cell": {"a": 6.731, "b": 6.965, "c": 7.222, "alpha": 99.18, "beta": 116.71, "gamma": 111.07}, "sites": [["Cs", "2i", 0.2283, 0.3697, 0.6258], ["Cu", "1a", 0, 0, 0], ["Cu", "1c", 0, 0.5, 0], ["Cu", "1d", 0.5, 0, 0], ["Co", "1f", 0.5, 0, 0.5], ["F", "2i", 0.1447, 0.7021, 0.8935], ["F", "2i", 0.1791, 0.0144, 0.2978], ["F", "2i", 0.3014, 0.6628, 0.3078], ["F", "2i", 0.3165, 0.1711, 0.0202], ["F", "2i", 0.3495, 0.9431, 0.6854]]}}, "notes_on_the_results": {"notes": ["DFT reaches this structure both by itself and after a learned potential has taken the relaxation's first steps. No distortion of lower symmetry was looked for, except any that an order of spins or orbitals brings, so the crystal may be unstable against one.", "Through their 6 F, Cu1 and Cu3 each share edges with 2 Cu, and corners with 2 Cu (Cu–F–Cu 104 to 141°) and 2 Co. Through its 4 F, Cu2 shares corners with 4 Cu (Cu–F–Cu 104 to 141°) and 2 Co. Through its 6 F, Co shares corners with 6 Cu. That count leaves out Cs.", "Occupations of the d shells' natural orbitals, out of 1 for each spin, with U = 2.3 eV on Co and 3 eV on Cu: Cu1, majority 1.00 × 2, 0.99 × 3 and minority 1.00 × 2, 0.99 × 2, 0.23; Cu2, majority 1.00 × 2, 0.99 × 2, 0.98 and minority 1.00 × 2, 0.99, 0.97, 0.27; Cu3, majority 1.00 × 2, 0.99 × 3 and minority 1.00 × 3, 0.99, 0.20; Co, majority 1.00 × 3, 0.99 × 2 and minority 1.00 × 2, 0.09, 0.08, 0.03.", "The electrons with a U may settle in several states, and this is the lowest that a search found in this cell.", "The band gap runs from the top of the valence bands at Γ in the spin of the positive moments to the bottom of the conduction bands at Γ in the other. The least direct gap within one spin lies at Γ."]}, "run_times": {"relaxation_and_ground_state": ["The learned potential PET-OMat, first guess at the structure, which DFT may not use (16 atoms): 14 s on 4 vCPUs (AMD EPYC).", "r²SCAN+U single point, 25 runs (spin-polarised): from 8 s (16 atoms, 48 k-points, light settings) to 55 s (16 atoms, 48 k-points) on 16 vCPUs, summing to 12 min.", "r²SCAN+U single point, 3 runs (16 atoms, light settings): from 10 s (3×3×3 k-mesh, spin-polarised) to 26 s (48 k-points) on 4 vCPUs, summing to 58 s.", "r²SCAN+U search for the lowest filling of the orbitals, 3 runs (16 atoms, 12 k-points, spin-polarised, light settings): 40 s to 7.0 min each on 4 vCPUs (Intel Xeon), summing to 15 min.", "r²SCAN+U relaxation, 3 runs (16 atoms, spin-polarised): from 18 s (3×3×3 k-mesh, 6 steps) to 57 s (48 k-points, 11 steps) on 16 vCPUs, summing to 1.9 min.", "r²SCAN+U single point with band energies, 2 runs (16 atoms, 150 k-points, spin-polarised): 39 s (bands at 7 k-points) and 60 s (bands at 161 k-points) on 16 vCPUs (Intel Xeon).", "Together these used 5.3 vCPU-hours."]}}